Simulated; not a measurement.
{"formula": "SrMnGaP", "space_group": "P4/nmm", "property": "magnetocrystalline anisotropy and orbital moments", "method": {"name": "r²SCAN with spin–orbit coupling, in the projected form, by second variation, summed by tetrahedra", "program": "dft", "known_error": "On 20 ferromagnetic metals in our tests, given their measured structures and orders, it had the measured easy direction for 16 and the anisotropy constant within a factor of two for 10, but another order can reverse its sign. r²SCAN has no unique form for spins that can tilt. On 60 random magnets with small cells, in the DFT code but with smearing, older PAW data and coarser k-meshes, the spin–orbit part in its multicollinear form, which we trust less, differed from the projected form's by a median of 21%, and had the other sign for 6. In the projected form, second variation came within 10% of self-consistent runs for 56 of the 58 of those that had both."}, "notes": ["In the calculated order, spins are opposed in all of the Mn–Mn pairs at 2.76 Å and in none at 3.90 Å. The real crystal's pattern can be another.", "The anisotropy is for 0 K, and includes the dipolar energy. We haven't tested the orbital moments against measurements.", "The remaining notes are on the crystal's structure and ground state.", "r²SCAN+rVV10 can give a metal moments that are too large, or that the real one lacks, and can choose the wrong order."], "structure": {"origin_choice": 2, "cell": {"a": 3.901, "c": 11.581}, "sites": [["Sr", "2c", 0.25, 0.25, 0.2569], ["Mn", "2a", 0.75, 0.25, 0], ["Ga", "2b", 0.75, 0.25, 0.5], ["P", "2c", 0.25, 0.25, 0.8762]], "relaxed_in": "r²SCAN+rVV10", "starting_structure": "a calculated one from the Alexandria database"}, "values": {"anisotropy_constant_MJ_per_m3": 0.23, "anisotropy_energy_meV_per_magnetic_atom": 0.12, "easy_axis": "c", "direction_is_clear_of_the_k_point_error": true, "orbital_moments_μB": {"spins along c": {"Mn": 0.01}, "spins along a": {"Mn": 0.012}}}, "ground_state": {"method": "r²SCAN+rVV10", "program": "dft", "energy_above_hull_meV_per_atom": 124, "magnetic_order": "antiferromagnetic"}, "notes_on_the_results": {"notes": ["Spin–orbit coupling is added to the collinear state by second variation. In r²SCAN the spin moments within atomic spheres are Mn ±3.55 μB.", "The easy axis is c. Spins at right angles to it, along a, cost 0.124 meV per magnetic atom more, so K = 0.226 MJ/m³, to within about 0.025 from the k-points and how they are summed.", "In meV per magnetic atom, the energy along a less that along c is made of +0.044 from spin–orbit coupling in second variation with smearing, +0.012 from removing the smearing and +0.069 from the dipolar fields between the atoms (without a sample's shape). Half the change in each element's spin–orbit energy is Sr +0.004, Mn +0.040, Ga −0.003, P +0.002. That splits what two elements cause together equally between them, and would add up to the first part if second order were exact.", "Orbital moments are means over a site's atoms, projected on orthogonalised (Löwdin) atomic orbitals, in second variation, and positive where parallel to the atom's spin.", "The dipolar part is summed over the spin density of the run without spin–orbit coupling. It leaves out each atom's field on itself, taking an atom to be all the points that lie nearest to it. With touching spheres as the atoms, it would be +0.072 meV per magnetic atom, in place of +0.069.", "In its projected form, r²SCAN sees the spin density only along the direction that is being tested, so a tilt of the spins away from that direction has no exchange field.", "The finest k-mesh has 1,600 points. The directions' energies are summed on it by tetrahedra, which have no smearing but converge more slowly with the k-mesh. The density, the spin and orbital moments and the elements' shares have a Gaussian smearing of 0.1 eV. The PAW data and the cutoff, of 528 eV, are the defaults of the DFT code."]}, "run_times": {"this_property": ["r²SCAN single point (8 atoms, 200 k-points, spin-polarised): 34 s on 4 vCPUs (Intel Xeon).", "NumPy and SciPy, dipolar sum over the spin density: 6 s on 4 vCPUs (Intel Xeon).", "r²SCAN single point with force-theorem magnetic anisotropy, continued from the converged state (8 atoms, 200 k-points, 1,600-point k-mesh for the non-self-consistent bands, spin-polarised): 3.5 min on 4 vCPUs (Intel Xeon).", "Together these used 17 vCPU-minutes."]}}